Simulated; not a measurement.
{"formula": "ScNiCu", "space_group": "Cmcm", "property": "Bader charges", "method": {"name": "r²SCAN, with Bader's analysis of the density", "program": "our DFT code", "known_error": "In our tests on over 100 crystals, our DFT code's and VASP's mean charges of an element differed by 0.01 e in the median, and by about 0.3 e at most, in perchlorates, where our DFT code's match a calculation with all the electrons."}, "notes": ["A Bader charge is not an oxidation state: in a salt it's usually smaller, and in an alloy it also counts how the atoms share the space.", "Our own script averages the atoms' charges, and gives any maximum of the density on a bond between two like atoms of a non-metal or metalloid to those atoms.", "Electrons between the atoms, as in an electride, count as an atom's unless the density has a maximum there."], "values": {"mean_charges_e": {"Sc": 1.53, "Ni": -1.04, "Cu": -0.49}, "mean_basin_volumes_Å3": {"Sc": 11.0, "Ni": 17.4, "Cu": 15.2}}, "structure": {"cell": {"a": 3.939, "b": 8.754, "c": 5.051}, "sites": [["Sc", "4c", 0, 0.2937, 0.25], ["Ni", "4c", 0, 0.5885, 0.25], ["Cu", "4a", 0, 0, 0]], "relaxed_in": "r²SCAN", "starting_structure": "a calculated one from the Alexandria database"}, "ground_state": {"method": "r²SCAN", "program": "our DFT code", "energy_above_hull_meV_per_atom": 14, "magnetic_order": "none"}, "run_times": {"this_property": ["Our DFT code, r²SCAN single point with Bader charges (6 atoms, 1,120 k-points): 27 s on 4 vCPUs (AMD EPYC)."]}}